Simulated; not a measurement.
{"formula": "BeGeN2", "space_group": "Pna2_1", "property": "second-order optical susceptibility", "method": {"name": "r²SCAN perturbation theory to third order, for the electrons at low frequency with the ions held", "program": "The DFT code, with our own scripts for the figures over directions", "known_error": "In our tests on 17 crystals with gaps over 1.5 eV in r²SCAN, a main entry was typically 15% from the one measured with infrared light and at worst 3 times it, in NaNO₂, and small entries were far rougher."}, "notes": ["The response has local fields but no excitons, and keeps r²SCAN's own gap, which is about 4.1 eV on its k-mesh, though a mesh can miss the band edges.", "d is half of χ⁽²⁾, in Voigt's notation with x, y and z along a, b and c. Symmetry, and Kleinman's at low frequency, gives the entries that aren't listed, and all change sign in the inverted crystal.", "A powder's d is Kurtz and Perry's root mean square over orientations, which ignores phase matching. The largest d is a size, without its sign.", "The remaining notes are on the crystal's structure and ground state.", "The gap in r²SCAN is typically 20 to 30% too narrow, by our tests."], "structure": {"cell": {"a": 5.144, "b": 5.906, "c": 4.837}, "sites": [["Be", "4a", 0.0803, 0.1251, 0], ["Ge", "4a", 0.09, 0.6245, -0.0002], ["N", "4a", 0.0739, 0.1171, 0.366], ["N", "4a", 0.0892, 0.6326, 0.3856]], "relaxed_in": "r²SCAN", "starting_structure": "a calculated one from the Materials Project"}, "values": {"powder_d_pm_per_V": 2.01, "largest_d_with_pump_and_harmonic_polarised_alike_pm_per_V": 3.14, "light_polarised_for_that_d": "along c", "d_pm_per_V": {"d33": 3.14, "d31": -2.06, "d32": -1.9}, "refractive_indices_for_light_polarised": {"along a": 2.213, "along b": 2.196, "along c": 2.247}, "miller_ratio_pm_per_V": 0.033}, "ground_state": {"method": "r²SCAN", "program": "dft", "energy_above_hull_meV_per_atom": 0, "magnetic_order": "none"}, "notes_on_the_results": {"notes": ["Miller's ratio is the powder's d over the cube of the mean linear susceptibility. The run bounds its own numerical error at 0.03 pm/V in an entry of d."]}, "run_times": {"this_property": ["r²SCAN DFPT Raman tensors and χ⁽²⁾ with their ground state (16 atoms, 36 k-points, 8×8×8 k-mesh for the field's response in a reduced basis): 11 min on 16 vCPUs (AMD EPYC)."]}}